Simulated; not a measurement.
{"formula": "K3AcSb2O6", "space_group": "P-3m1", "property": "band gap", "method": {"name": "HSE06, without phonons or spin–orbit coupling, but for the values that name the coupling", "program": "dft", "known_error": "In our tests on crystals other than halides to which it gave 4 to 6 eV, HSE06 missed 14 measured band gaps by 0.4 eV on average, nearly always too narrow, and 28 edges of absorption by as much, either way."}, "notes": ["HSE06's band edges were sought on its k-mesh, at points where the ground state's bands lie at or near their edges, and where its own levels pointed to a narrower gap. So a place that symmetry doesn't fix is usually taken from those bands, and is only rough.", "The change that spin–orbit coupling makes to the gap is from HSE06 made self-consistent with it.", "Coordinates of k are in the reciprocal axes of the conventional cell."], "values": {"band_gap_eV": 4.08, "gap_type": "indirect", "valence_top_at": "Γ", "conduction_bottom_at": "K", "least_direct_gap_eV": 4.44, "least_direct_gap_at": "near k = (0.36, 0.28, 0)", "band_gap_with_spin_orbit_eV": 4.06, "least_direct_gap_with_spin_orbit_eV": 4.35}, "structure": {"cell": {"a": 6.312, "c": 7.227}, "sites": [["K", "1a", 0, 0, 0], ["K", "2d", "1/3", "2/3", 0.3602], ["Ac", "1b", 0, 0, 0.5], ["Sb", "2d", "1/3", "2/3", 0.8383], ["O", "6i", 0.1797, 0.8203, 0.7053]], "relaxed_in": "r²SCAN", "starting_structure": "a calculated one from the Alexandria database"}, "ground_state": {"method": "r²SCAN", "program": "dft", "energy_above_hull_meV_per_atom": 0, "band_gap_eV": 3.44, "band_gap_with_spin_orbit_eV": 3.43, "magnetic_order": "none"}, "run_times": {"this_property": ["HSE06 single point with band energies, 2 runs (12 atoms, 18 k-points): 18 s (bands at 3 k-points) and 18 s (bands at 2 k-points) on 16 vCPUs (AMD EPYC).", "HSE06+SOC single point with band energies (12 atoms, 18 k-points, bands at 2 k-points): 3.6 min on 32 vCPUs (Intel Xeon).", "Together these used 2.1 vCPU-hours."]}}